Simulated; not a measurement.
{"material": "amorphous Al₀.₉Hf₀.₁O₁.₅₅ on GaAs", "family": "amorphous insulators on silicon, germanium and other cubic channels", "design": {"channel": "GaAs", "host": "Al", "guest": "Hf", "share": 0.1, "nitrogen": 0}, "what": "one periodic stack of amorphous Al₀.₉Hf₀.₁O₁.₅₅ and GaAs(001), with two interfaces", "formula": "Al54Ga48Hf6As40O105", "method": "A stack is periodic, with two abrupt interfaces on GaAs(001), and has no native oxide, interlayer, hydrogen or fixed charge. Both of the channel's faces end in Ga. The insulator has just enough extra anions to take the electrons of the faces' cut bonds. The insulator was melted and quenched between the faces by the learned potential PET-MAD, with every mass set to 25 u, under restraints that keep the channel whole, its back bonds free of anions, the anions apart and the film unpolarised. Then r²SCAN relaxed it for up to about eight steps at one k-point, with the channel's inner planes held, and lined up the two sides by the potentials at their atoms. The insulator's edges are medians over 6 cells of the glass alone, which PET-MAD quenched and r²SCAN relaxed. They are from PBE0 with 1/ε∞ of exact exchange, in one snapshot of PET-MAD's zero-point and 300 K vibrations. The channel's edges are HSE06's at r²SCAN's lattice, with the valence edge raised as spin–orbit coupling raises r²SCAN's. The code is our DFT code, but for the channel's lattice and spin–orbit shift and the glass's ε∞, which are VASP's.", "check_against_measurements": {"summary": "This method failed its check, against internal photoemission from one group on 12 channels and photoemission from seven groups on silicon. Between channels, a change in the insulator's conduction edge over the channel's valence edge was 0.68 eV off (root mean square), where 0.5 was allowed and predicting no change gives 0.70. A change of insulator was 0.69 eV off for electrons, against 0.64, and 0.87 for holes, against 0.92. Without silica, both were about twice as far off as predicting no change. Against internal photoemission, the conduction edges of insulators other than silica lay 0.5 eV too low on silicon, on average, and 0.5 eV too high on germanium. Barriers for holes were 0.7 eV too high on average, and Al₂O₃'s and HfO₂'s on silicon 0.9 to 2.3 eV too high. Nine of the alloy channels weren't compared, SiGe among them. The channel's gap, which the barrier for electrons subtracts, is unchecked, as are the density, the permittivity and the bonds.", "properties": {}}, "caveats": ["The potential feels no long-range field, and it sets where the ions near the interface end up, and so the interface's dipole. Melting eight pairs again in r²SCAN moved their mean barriers by up to 0.7 eV, and the standard errors leave that out.", "A stack has a gap if r²SCAN gives it over 0.3 eV at its one k-point. The others are averaged in, and the mean is unsound if they are the majority.", "By our own rule, a cell is partly crystallised if its cations' strongest Bragg peak is over half a perfect crystal's. Glassy ones have 0.15 to 0.4 of it, and some lie between.", "The hybrid's gaps of these glasses can miss those of real films by about 2 eV either way. Silica's is 9.9 eV against a measured 8.9 (Afanas'ev and Stesmans, 2000)."], "against_photoemission": "This very pair wasn't compared. In the check's Al₂O₃ on GaAs, the insulator's conduction edge over the channel's valence edge is 0.12 eV below one group's measured value, and the barrier for holes is 1.19 eV above what follows from that group's gap of the insulator. This design may miss by another amount.", "this_stack": {"electron_barrier_ev": 2.841, "hole_barrier_ev": 3.033, "r2scan_gap_at_one_k_point_ev": 1.716}, "mean_of_all_stacks": {"electron_barrier_ev": 2.441, "hole_barrier_ev": 3.434, "percent_with_a_gap": 100.0}, "partly_crystallised": false, "strongest_bragg_peak_of_the_cations": 0.181, "mean_atom_of_the_channel_faces": {"bonds_to_insulator_anions": 1.938, "bonds_to_insulator_cations": 0.25, "bonds_along_the_face": 0.0, "share_with_under_four_bonds": 0.062}, "largest_force_left_ev_angstrom": 0.077, "quench_ps": 14.4, "structure_from_learned_potential": {"lattice_angstrom": [[11.336, 0.0, 0.0], [0.0, 11.336, 0.0], [0.0, 0.0, 31.557]], "sites_fractional": [["Ga", 0.034, 0.0152, 0.457], ["Ga", 0.2358, 0.2325, 0.4476], ["Ga", 0.0078, 0.513, 0.45], ["Ga", 0.2353, 0.7031, 0.4504], ["Ga", 0.5351, 0.9923, 0.4575], ["Ga", 0.7383, 0.2345, 0.4512], ["Ga", 0.5085, 0.5359, 0.4498], ["Ga", 0.7379, 0.7248, 0.4315], ["As", 0.1223, 0.3716, 0.4056], ["As", 0.3838, 0.1126, 0.4104], ["As", 0.1302, 0.8684, 0.4101], ["As", 0.3761, 0.6261, 0.4001], ["As", 0.6221, 0.3789, 0.4094], ["As", 0.885, 0.123, 0.4104], ["As", 0.6246, 0.8792, 0.3998], ["As", 0.8829, 0.6116, 0.3975], ["Ga", 0.0002, 0.2496, 0.3601], ["Ga", 0.252, 0.9973, 0.3625], ["Ga", 0.0038, 0.7549, 0.3597], ["Ga", 0.2483, 0.4953, 0.3592], ["Ga", 0.4981, 0.2477, 0.3626], ["Ga", 0.7572, 0.0065, 0.3595], ["Ga", 0.4976, 0.7532, 0.3569], ["Ga", 0.7452, 0.4918, 0.3583], ["As", 0.125, 0.125, 0.3143], ["As", 0.375, 0.375, 0.3143], ["As", 0.125, 0.625, 0.3143], ["As", 0.375, 0.875, 0.3143], ["As", 0.625, 0.125, 0.3143], ["As", 0.875, 0.375, 0.3143], ["As", 0.625, 0.625, 0.3143], ["As", 0.875, 0.875, 0.3143], ["Ga", 0.0, 0.0, 0.2694], ["Ga", 0.25, 0.25, 0.2694], ["Ga", 0.0, 0.5, 0.2694], ["Ga", 0.25, 0.75, 0.2694], ["Ga", 0.5, 0.0, 0.2694], ["Ga", 0.75, 0.25, 0.2694], ["Ga", 0.5, 0.5, 0.2694], ["Ga", 0.75, 0.75, 0.2694], ["As", 0.125, 0.375, 0.2245], ["As", 0.375, 0.125, 0.2245], ["As", 0.125, 0.875, 0.2245], ["As", 0.375, 0.625, 0.2245], ["As", 0.625, 0.375, 0.2245], ["As", 0.875, 0.125, 0.2245], ["As", 0.625, 0.875, 0.2245], ["As", 0.875, 0.625, 0.2245], ["Ga", 0.0, 0.25, 0.1796], ["Ga", 0.25, 0.0, 0.1796], ["Ga", 0.0, 0.75, 0.1796], ["Ga", 0.25, 0.5, 0.1796], ["Ga", 0.5, 0.25, 0.1796], ["Ga", 0.75, 0.0, 0.1796], ["Ga", 0.5, 0.75, 0.1796], ["Ga", 0.75, 0.5, 0.1796], ["As", 0.125, 0.125, 0.1347], ["As", 0.375, 0.375, 0.1347], ["As", 0.125, 0.625, 0.1347], ["As", 0.375, 0.875, 0.1347], ["As", 0.625, 0.125, 0.1347], ["As", 0.875, 0.375, 0.1347], ["As", 0.625, 0.625, 0.1347], ["As", 0.875, 0.875, 0.1347], ["Ga", 0.001, 0.0028, 0.0884], ["Ga", 0.2556, 0.2482, 0.0887], ["Ga", 0.0006, 0.5033, 0.0901], ["Ga", 0.2471, 0.7556, 0.0908], ["Ga", 0.5043, 0.9975, 0.0875], ["Ga", 0.7565, 0.2465, 0.0955], ["Ga", 0.5042, 0.4981, 0.0923], ["Ga", 0.7503, 0.756, 0.0877], ["As", 0.1337, 0.3826, 0.0459], ["As", 0.3914, 0.135, 0.0414], ["As", 0.1303, 0.8808, 0.0422], ["As", 0.3869, 0.6329, 0.0503], ["As", 0.6402, 0.3736, 0.0534], ["As", 0.8864, 0.1494, 0.0488], ["As", 0.6322, 0.8808, 0.0386], ["As", 0.8849, 0.6351, 0.0432], ["Ga", 0.998, 0.2827, 0.999], ["Ga", 0.2805, 0.9899, 0.0014], ["Ga", 0.0375, 0.7287, 0.9978], ["Ga", 0.2479, 0.5287, 0.0086], ["Ga", 0.5374, 0.2622, 0.0003], ["Ga", 0.754, 0.044, 0.0041], ["Ga", 0.4861, 0.7548, 0.9983], ["Ga", 0.7775, 0.4772, 0.0093], ["O", 0.5362, 0.1002, 0.6453], ["O", 0.5349, 0.4562, 0.7069], ["O", 0.9789, 0.9621, 0.5098], ["O", 0.7443, 0.241, 0.7958], ["O", 0.2637, 0.0259, 0.9424], ["Al", 0.0219, 0.6635, 0.817], ["O", 0.2774, 0.4311, 0.8349], ["O", 0.3052, 0.3047, 0.9133], ["O", 0.6971, 0.4794, 0.9555], ["O", 0.0571, 0.1417, 0.8722], ["Hf", 0.7869, 0.6295, 0.7483], ["O", 0.2881, 0.5273, 0.6539], ["O", 0.4052, 0.5107, 0.4942], ["Al", 0.9045, 0.8221, 0.5179], ["Al", 0.2698, 0.9033, 0.6093], ["O", 0.7416, 0.4407, 0.7568], ["O", 0.3914, 0.9319, 0.6948], ["O", 0.1208, 0.1263, 0.5667], ["O", 0.0893, 0.3643, 0.8952], ["Al", 0.8837, 0.1695, 0.7901], ["O", 0.3389, 0.4495, 0.7588], ["Al", 0.6102, 0.204, 0.5223], ["O", 0.0971, 0.9817, 0.7192], ["O", 0.6655, 0.1711, 0.973], ["Al", 0.6216, 0.5916, 0.5897], ["Al", 0.7376, 0.9317, 0.7154], ["O", 0.2703, 0.565, 0.9073], ["O", 0.3324, 0.4605, 0.567], ["O", 0.4606, 0.7132, 0.6926], ["Al", 0.4118, 0.1988, 0.6454], ["Al", 0.7801, 0.5966, 0.8454], ["Al", 0.5287, 0.7082, 0.8181], ["O", 0.739, 0.9763, 0.6206], ["Al", 0.6629, 0.1045, 0.6118], ["Hf", 0.6491, 0.7472, 0.5217], ["O", 0.8506, 0.5813, 0.8983], ["Al", 0.5761, 0.3878, 0.8645], ["O", 0.2455, 0.8435, 0.7406], ["O", 0.2757, 0.2819, 0.5039], ["O", 0.7259, 0.59, 0.5447], ["O", 0.1499, 0.1152, 0.4784], ["Al", 0.2338, 0.4241, 0.8876], ["O", 0.9561, 0.1838, 0.7439], ["Al", 0.5765, 0.4278, 0.6498], ["Hf", 0.3913, 0.5489, 0.7072], ["Al", 0.167, 0.7493, 0.5408], ["Al", 0.8802, 0.0597, 0.6337], ["O", 0.2267, 0.7982, 0.6501], ["Al", 0.9779, 0.2797, 0.8738], ["O", 0.1644, 0.632, 0.9766], ["O", 0.9794, 0.9173, 0.8855], ["O", 0.29, 0.7261, 0.5058], ["Al", 0.9288, 0.6186, 0.6659], ["O", 0.7474, 0.2785, 0.5108], ["Al", 0.9271, 0.7379, 0.8953], ["O", 0.358, 0.0569, 0.5313], ["O", 0.1287, 0.5978, 0.4684], ["O", 0.9485, 0.9611, 0.5986], ["O", 0.5847, 0.2433, 0.8936], ["O", 0.8778, 0.7431, 0.6415], ["O", 0.4896, 0.6506, 0.9529], ["O", 0.7538, 0.0491, 0.9018], ["O", 0.7006, 0.6344, 0.6971], ["Al", 0.41, 0.6479, 0.8926], ["O", 0.7925, 0.821, 0.7525], ["O", 0.6213, 0.1251, 0.4736], ["O", 0.6586, 0.025, 0.7504], ["Al", 0.2288, 0.9261, 0.6897], ["O", 0.1476, 0.6148, 0.7947], ["Al", 0.5415, 0.5022, 0.9488], ["Al", 0.8304, 0.447, 0.9261], ["Al", 0.3636, 0.6099, 0.541], ["O", 0.3415, 0.1809, 0.6928], ["O", 0.7869, 0.8223, 0.9153], ["Al", 0.5982, 0.2051, 0.7959], ["Al", 0.3984, 0.8019, 0.7358], ["O", 0.6836, 0.434, 0.6017], ["O", 0.7198, 0.4388, 0.8501], ["O", 0.0214, 0.7573, 0.9419], ["O", 0.9379, 0.626, 0.7208], ["Al", 0.8711, 0.9561, 0.9225], ["O", 0.4482, 0.3486, 0.6378], ["Al", 0.3, 0.3906, 0.6167], ["Al", 0.3568, 0.3486, 0.7992], ["O", 0.0195, 0.7348, 0.5326], ["O", 0.5927, 0.0959, 0.5622], ["O", 0.5041, 0.3211, 0.8211], ["Al", 0.4825, 0.1245, 0.8758], ["Al", 0.0509, 0.9873, 0.5606], ["Al", 0.6415, 0.3589, 0.726], ["O", 0.8567, 0.0113, 0.6895], ["Hf", 0.6497, 0.8919, 0.8839], ["O", 0.6577, 0.7383, 0.6113], ["O", 0.252, 0.6712, 0.5793], ["O", 0.6239, 0.8702, 0.6809], ["O", 0.2181, 0.021, 0.6413], ["Al", 0.5029, 0.9471, 0.6573], ["O", 0.5021, 0.8232, 0.7807], ["Al", 0.7175, 0.1917, 0.919], ["Al", 0.7974, 0.3539, 0.6322], ["O", 0.6655, 0.6407, 0.8085], ["Al", 0.0212, 0.4373, 0.6231], ["O", 0.5378, 0.5731, 0.6366], ["O", 0.5167, 0.3154, 0.53], ["Al", 0.1212, 0.8939, 0.7664], ["Al", 0.9898, 0.0874, 0.705], ["Al", 0.8138, 0.3946, 0.8044], ["Al", 0.2069, 0.6489, 0.6323], ["Al", 0.0323, 0.0059, 0.8446], ["Hf", 0.809, 0.4326, 0.5378], ["Al", 0.235, 0.144, 0.528], ["O", 0.8972, 0.4563, 0.6576], ["O", 0.3997, 0.6322, 0.8348], ["O", 0.9016, 0.4067, 0.9768], ["O", 0.9049, 0.0238, 0.8113], ["O", 0.5423, 0.901, 0.5106], ["Al", 0.3645, 0.913, 0.925], ["Al", 0.4758, 0.9868, 0.5529], ["Al", 0.5998, 0.7081, 0.665], ["O", 0.5114, 0.6558, 0.5522], ["Al", 0.7925, 0.8302, 0.6095], ["O", 0.8795, 0.9915, 0.9745], ["Al", 0.1547, 0.1696, 0.6223], ["O", 0.4132, 0.0305, 0.7742], ["Hf", 0.1925, 0.1785, 0.9157], ["O", 0.3617, 0.6577, 0.7563], ["O", 0.1624, 0.9935, 0.8105], ["O", 0.7963, 0.7903, 0.4796], ["Al", 0.3842, 0.3785, 0.5232], ["O", 0.8397, 0.2933, 0.9065], ["O", 0.6923, 0.9017, 0.8247], ["O", 0.1427, 0.3435, 0.6248], ["O", 0.858, 0.7418, 0.8418], ["O", 0.7851, 0.8288, 0.5534], ["O", 0.7893, 0.1944, 0.6188], ["O", 0.3305, 0.1104, 0.863], ["O", 0.6888, 0.3335, 0.6738], ["O", 0.394, 0.8789, 0.9796], ["O", 0.9143, 0.3863, 0.5846], ["O", 0.5399, 0.7559, 0.8747], ["O", 0.3037, 0.2185, 0.6058], ["Al", 0.1665, 0.6861, 0.9166], ["O", 0.0899, 0.1974, 0.9645], ["O", 0.5107, 0.4991, 0.8942], ["O", 0.4308, 0.9194, 0.6034], ["Al", 0.2904, 0.5715, 0.7977], ["O", 0.9114, 0.4618, 0.4916], ["O", 0.6162, 0.654, 0.4659], ["Al", 0.4041, 0.1596, 0.7403], ["O", 0.3044, 0.2131, 0.782], ["O", 0.4968, 0.9867, 0.9052], ["Al", 0.8466, 0.8665, 0.8035], ["O", 0.8909, 0.5457, 0.8078], ["O", 0.0082, 0.8193, 0.7938], ["O", 0.0154, 0.1424, 0.6523], ["O", 0.1791, 0.8938, 0.5638], ["O", 0.5623, 0.0856, 0.8295], ["Al", 0.567, 0.9646, 0.7885], ["O", 0.4706, 0.3932, 0.9775], ["O", 0.5423, 0.2413, 0.7456], ["O", 0.0635, 0.6785, 0.8724], ["O", 0.0643, 0.5863, 0.6342], ["O", 0.3018, 0.7812, 0.9062], ["Al", 0.2967, 0.077, 0.8096], ["O", 0.9327, 0.2971, 0.8219]]}, "structure_after_r2scan": {"lattice_angstrom": [[11.336, 0.0, 0.0], [0.0, 11.336, 0.0], [0.0, 0.0, 31.557]], "sites_fractional": [["Ga", 0.0223, 0.0077, 0.4557], ["Ga", 0.2257, 0.223, 0.4467], ["Ga", 0.0002, 0.5062, 0.4495], ["Ga", 0.2278, 0.6994, 0.4486], ["Ga", 0.5235, 0.9832, 0.4564], ["Ga", 0.729, 0.2253, 0.4497], ["Ga", 0.4973, 0.5272, 0.449], ["Ga", 0.7263, 0.7174, 0.4297], ["As", 0.1167, 0.3657, 0.4052], ["As", 0.378, 0.1085, 0.41], ["As", 0.1243, 0.8646, 0.4094], ["As", 0.3699, 0.6223, 0.3989], ["As", 0.6167, 0.374, 0.4091], ["As", 0.8781, 0.1179, 0.4093], ["As", 0.6174, 0.8745, 0.3986], ["As", 0.8777, 0.6089, 0.3974], ["Ga", 0.9956, 0.2452, 0.3597], ["Ga", 0.248, 0.9939, 0.3623], ["Ga", 0.9999, 0.751, 0.3595], ["Ga", 0.243, 0.4906, 0.3591], ["Ga", 0.4943, 0.2443, 0.3624], ["Ga", 0.7523, 0.0016, 0.3594], ["Ga", 0.4928, 0.7479, 0.3564], ["Ga", 0.7415, 0.4881, 0.3584], ["As", 0.125, 0.125, 0.3143], ["As", 0.375, 0.375, 0.3143], ["As", 0.125, 0.625, 0.3143], ["As", 0.375, 0.875, 0.3143], ["As", 0.625, 0.125, 0.3143], ["As", 0.875, 0.375, 0.3143], ["As", 0.625, 0.625, 0.3143], ["As", 0.875, 0.875, 0.3143], ["Ga", 0.0, 0.0, 0.2694], ["Ga", 0.25, 0.25, 0.2694], ["Ga", 0.0, 0.5, 0.2694], ["Ga", 0.25, 0.75, 0.2694], ["Ga", 0.5, 0.0, 0.2694], ["Ga", 0.75, 0.25, 0.2694], ["Ga", 0.5, 0.5, 0.2694], ["Ga", 0.75, 0.75, 0.2694], ["As", 0.125, 0.375, 0.2245], ["As", 0.375, 0.125, 0.2245], ["As", 0.125, 0.875, 0.2245], ["As", 0.375, 0.625, 0.2245], ["As", 0.625, 0.375, 0.2245], ["As", 0.875, 0.125, 0.2245], ["As", 0.625, 0.875, 0.2245], ["As", 0.875, 0.625, 0.2245], ["Ga", 0.0, 0.25, 0.1796], ["Ga", 0.25, 0.0, 0.1796], ["Ga", 0.0, 0.75, 0.1796], ["Ga", 0.25, 0.5, 0.1796], ["Ga", 0.5, 0.25, 0.1796], ["Ga", 0.75, 0.0, 0.1796], ["Ga", 0.5, 0.75, 0.1796], ["Ga", 0.75, 0.5, 0.1796], ["As", 0.125, 0.125, 0.1347], ["As", 0.375, 0.375, 0.1347], ["As", 0.125, 0.625, 0.1347], ["As", 0.375, 0.875, 0.1347], ["As", 0.625, 0.125, 0.1347], ["As", 0.875, 0.375, 0.1347], ["As", 0.625, 0.625, 0.1347], ["As", 0.875, 0.875, 0.1347], ["Ga", 0.9987, 0.003, 0.0881], ["Ga", 0.2525, 0.2494, 0.088], ["Ga", 0.9986, 0.5038, 0.0895], ["Ga", 0.2448, 0.7563, 0.09], ["Ga", 0.501, 0.9984, 0.0867], ["Ga", 0.7544, 0.2479, 0.0947], ["Ga", 0.5021, 0.499, 0.0921], ["Ga", 0.7471, 0.7572, 0.0869], ["As", 0.1268, 0.3803, 0.0441], ["As", 0.3835, 0.1324, 0.0401], ["As", 0.1226, 0.8771, 0.0409], ["As", 0.3806, 0.6293, 0.0494], ["As", 0.6322, 0.3707, 0.0524], ["As", 0.8807, 0.1463, 0.0475], ["As", 0.6245, 0.879, 0.037], ["As", 0.8778, 0.6313, 0.0422], ["Ga", 0.9874, 0.2804, 0.9973], ["Ga", 0.2708, 0.9866, 0.0001], ["Ga", 0.028, 0.7242, 0.9959], ["Ga", 0.2412, 0.5267, 0.0067], ["Ga", 0.5255, 0.2607, 0.9994], ["Ga", 0.7442, 0.0435, 0.0026], ["Ga", 0.4743, 0.7507, 0.9964], ["Ga", 0.7669, 0.4748, 0.0078], ["O", 0.5154, 0.0858, 0.6427], ["O", 0.514, 0.4432, 0.7041], ["O", 0.9632, 0.9541, 0.5077], ["O", 0.7213, 0.2293, 0.7932], ["O", 0.248, 0.0192, 0.9412], ["Al", 0.0009, 0.6507, 0.8142], ["O", 0.2564, 0.4211, 0.8324], ["O", 0.2872, 0.2948, 0.9109], ["O", 0.6815, 0.4744, 0.9545], ["O", 0.0348, 0.1291, 0.8707], ["Hf", 0.7641, 0.6175, 0.7454], ["O", 0.2677, 0.5136, 0.6509], ["O", 0.3881, 0.5005, 0.4914], ["Al", 0.8888, 0.8139, 0.5154], ["Al", 0.25, 0.8901, 0.6073], ["O", 0.7205, 0.4282, 0.7541], ["O", 0.369, 0.9172, 0.6918], ["O", 0.1022, 0.1156, 0.5643], ["O", 0.0715, 0.3519, 0.8916], ["Al", 0.8603, 0.1575, 0.7879], ["O", 0.3186, 0.4366, 0.7562], ["Al", 0.5984, 0.1928, 0.5199], ["O", 0.0746, 0.9693, 0.7166], ["O", 0.652, 0.168, 0.9714], ["Al", 0.6034, 0.5757, 0.5863], ["Al", 0.7151, 0.9186, 0.7124], ["O", 0.2504, 0.5556, 0.9048], ["O", 0.318, 0.4477, 0.5648], ["O", 0.4392, 0.6989, 0.6893], ["Al", 0.3914, 0.1845, 0.6427], ["Al", 0.7582, 0.5863, 0.843], ["Al", 0.5068, 0.6968, 0.8151], ["O", 0.7196, 0.9624, 0.617], ["Al", 0.643, 0.0909, 0.6097], ["Hf", 0.6345, 0.7365, 0.5204], ["O", 0.8308, 0.5716, 0.8957], ["Al", 0.5548, 0.3778, 0.8628], ["O", 0.2228, 0.8306, 0.7379], ["O", 0.2612, 0.2721, 0.5028], ["O", 0.7089, 0.5754, 0.5413], ["O", 0.1381, 0.1068, 0.4763], ["Al", 0.2153, 0.4141, 0.8853], ["O", 0.9312, 0.1707, 0.7414], ["Al", 0.556, 0.4146, 0.6472], ["Hf", 0.3698, 0.5349, 0.7045], ["Al", 0.1511, 0.7388, 0.5377], ["Al", 0.8603, 0.0462, 0.6308], ["O", 0.2048, 0.7843, 0.6472], ["Al", 0.9576, 0.2683, 0.8714], ["O", 0.1565, 0.6308, 0.9755], ["O", 0.957, 0.9046, 0.8828], ["O", 0.2785, 0.7195, 0.5044], ["Al", 0.9085, 0.6034, 0.6639], ["O", 0.7362, 0.2676, 0.5089], ["Al", 0.907, 0.7293, 0.8929], ["O", 0.3413, 0.045, 0.5275], ["O", 0.1254, 0.5883, 0.4649], ["O", 0.9315, 0.9486, 0.5963], ["O", 0.5643, 0.2326, 0.8913], ["O", 0.8596, 0.728, 0.6389], ["O", 0.4732, 0.6461, 0.9507], ["O", 0.7316, 0.0409, 0.8985], ["O", 0.6798, 0.6212, 0.6938], ["Al", 0.3901, 0.639, 0.8899], ["O", 0.7699, 0.8089, 0.7497], ["O", 0.6132, 0.1146, 0.4711], ["O", 0.634, 0.0113, 0.7463], ["Al", 0.2056, 0.9132, 0.6874], ["O", 0.1257, 0.6014, 0.7915], ["Al", 0.5257, 0.4982, 0.9471], ["Al", 0.813, 0.4392, 0.9246], ["Al", 0.3463, 0.5983, 0.5386], ["O", 0.3202, 0.168, 0.69], ["O", 0.766, 0.8144, 0.9137], ["Al", 0.5745, 0.1964, 0.7943], ["Al", 0.3757, 0.7883, 0.7325], ["O", 0.6652, 0.4206, 0.5992], ["O", 0.6975, 0.4283, 0.8473], ["O", 0.0037, 0.7439, 0.9397], ["O", 0.9158, 0.6122, 0.7187], ["Al", 0.8491, 0.9491, 0.9194], ["O", 0.4286, 0.3338, 0.6349], ["Al", 0.2816, 0.3773, 0.6141], ["Al", 0.3341, 0.3368, 0.797], ["O", 0.0054, 0.7244, 0.5261], ["O", 0.5732, 0.0862, 0.5598], ["O", 0.4812, 0.3112, 0.8194], ["Al", 0.4619, 0.1129, 0.8735], ["Al", 0.034, 0.9766, 0.5587], ["Al", 0.6204, 0.3458, 0.7235], ["O", 0.8346, 0.998, 0.6865], ["Hf", 0.6291, 0.8811, 0.881], ["O", 0.6395, 0.723, 0.6078], ["O", 0.2296, 0.6549, 0.5762], ["O", 0.6035, 0.8555, 0.6771], ["O", 0.1971, 0.0078, 0.6388], ["Al", 0.4815, 0.9332, 0.655], ["O", 0.4797, 0.8113, 0.7774], ["Al", 0.6982, 0.1835, 0.9168], ["Al", 0.7774, 0.3395, 0.63], ["O", 0.6437, 0.6292, 0.8054], ["Al", 0.0027, 0.4213, 0.6222], ["O", 0.5176, 0.5588, 0.633], ["O", 0.5049, 0.3059, 0.5243], ["Al", 0.0984, 0.8806, 0.7639], ["Al", 0.9668, 0.0749, 0.7025], ["Al", 0.7922, 0.3837, 0.8021], ["Al", 0.1855, 0.6351, 0.6296], ["Al", 0.0102, 0.9945, 0.8423], ["Hf", 0.7972, 0.4214, 0.5355], ["Al", 0.2199, 0.135, 0.5273], ["O", 0.8774, 0.4406, 0.6559], ["O", 0.3777, 0.6219, 0.832], ["O", 0.8884, 0.4028, 0.9747], ["O", 0.8825, 0.0117, 0.809], ["O", 0.5278, 0.891, 0.5087], ["Al", 0.3456, 0.9035, 0.9234], ["Al", 0.4569, 0.9758, 0.5505], ["Al", 0.5782, 0.6933, 0.6614], ["O", 0.4947, 0.642, 0.549], ["Al", 0.7734, 0.8153, 0.6077], ["O", 0.8642, 0.9921, 0.9703], ["Al", 0.1348, 0.1566, 0.6202], ["O", 0.3899, 0.0189, 0.7715], ["Hf", 0.1739, 0.1692, 0.9134], ["O", 0.3396, 0.6447, 0.753], ["O", 0.139, 0.9819, 0.8078], ["O", 0.7791, 0.7855, 0.4779], ["Al", 0.371, 0.3683, 0.5209], ["O", 0.8208, 0.2854, 0.9047], ["O", 0.6694, 0.8909, 0.8216], ["O", 0.1255, 0.3289, 0.623], ["O", 0.8338, 0.732, 0.8399], ["O", 0.7723, 0.8139, 0.5518], ["O", 0.7693, 0.181, 0.6161], ["O", 0.3096, 0.0984, 0.8603], ["O", 0.6674, 0.3201, 0.6713], ["O", 0.3801, 0.8729, 0.9778], ["O", 0.8991, 0.3726, 0.5827], ["O", 0.5191, 0.7455, 0.8713], ["O", 0.285, 0.2035, 0.6022], ["Al", 0.1471, 0.6774, 0.914], ["O", 0.0745, 0.1919, 0.9626], ["O", 0.4919, 0.491, 0.8926], ["O", 0.4106, 0.9068, 0.6007], ["Al", 0.2688, 0.5597, 0.7948], ["O", 0.9016, 0.4507, 0.4898], ["O", 0.6041, 0.6467, 0.4634], ["Al", 0.3814, 0.148, 0.7378], ["O", 0.2811, 0.2018, 0.7794], ["O", 0.4772, 0.9755, 0.9026], ["Al", 0.8238, 0.8541, 0.8009], ["O", 0.8693, 0.535, 0.8055], ["O", 0.9849, 0.8055, 0.7908], ["O", 0.9947, 0.13, 0.6499], ["O", 0.1612, 0.8819, 0.5615], ["O", 0.5393, 0.0748, 0.8266], ["Al", 0.5441, 0.9531, 0.7853], ["O", 0.4552, 0.3906, 0.9768], ["O", 0.5194, 0.2298, 0.7436], ["O", 0.0433, 0.6692, 0.8695], ["O", 0.0439, 0.5709, 0.6324], ["O", 0.2823, 0.7726, 0.9039], ["Al", 0.2739, 0.0653, 0.8071], ["O", 0.9102, 0.2847, 0.8197]]}, "definitions": "The barrier for holes is the channel's valence edge less the insulator's, and that for electrons is the insulator's conduction edge less the channel's. By our own rule, the glass's valence edge passes over one filled level for every 20 anions, which in oxides usually puts it 0.2 to 0.7 eV under the highest, and with nitrogen can put it further. Its conduction edge passes over up to as many empty levels that are spread over fewer than ten atoms.", "run_times": ["r²SCAN and HSE06 on the channel's crystal in our DFT code (8 atoms): 46 s on 16 vCPUs (Intel Xeon).", "melt, quench and vibrations of the glass with PET-MAD, 6 runs (120 atoms): 1,011 to 3,952 s each on 4 vCPUs (AMD EPYC, Intel Xeon).", "r²SCAN relaxation of the glass in our DFT code, 6 runs (120 atoms): 106 to 282 s each on 16 vCPUs (AMD EPYC, Intel Xeon).", "levels of the glass in our DFT code, once with HSE06 and twice with dielectric-dependent PBE0, 6 runs (120 atoms): 231 to 403 s each on 16 vCPUs (AMD EPYC, Intel Xeon).", "melt and quench of the insulator on the channel with PET-MAD, 10 runs (253 atoms): 1,034 to 4,592 s each on 16 vCPUs (AMD EPYC).", "r²SCAN relaxation of the stack in our DFT code, 10 runs (253 atoms): 225 to 399 s each on 16 vCPUs (AMD EPYC, Intel Xeon)."]}